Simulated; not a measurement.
{"formula": "BaSrPdO3", "space_group": "Imm2", "property": "band gap", "method": {"name": "HSE06, without phonons or spin–orbit coupling, but for the values that name the coupling", "program": "dft", "known_error": "We have no test on such crystals, and in our tests on nine compounds of Pd, Pt or Ir without moments, none an oxide, fluoride or chloride, HSE06 missed the measured gap by 0.3 eV on average, either way."}, "notes": ["Coordinates of k are in the reciprocal axes of the conventional cell."], "structure": {"cell": {"a": 3.7, "b": 4.05, "c": 13.061}, "sites": [["Ba", "2a", 0, 0, 0], ["Sr", "2a", 0, 0, 0.2926], ["Pd", "2a", 0, 0, 0.6457], ["O", "2a", 0, 0, 0.486], ["O", "2a", 0, 0, 0.8016], ["O", "2b", 0, 0.5, 0.6596]], "relaxed_in": "r²SCAN", "starting_structure": "a calculated one, made by putting other elements into a structure from the Materials Project or the Crystallography Open Database and relaxing it with the learned potential PET-OMat"}, "values": {"band_gap_eV": 2.04, "gap_type": "indirect", "valence_top_at": "zone-boundary point k = (0.5, 0.5, 0)", "conduction_bottom_at": "zone-boundary point k = (0, 0, 1)", "least_direct_gap_eV": 2.28, "least_direct_gap_at": "zone-boundary point k = (0, 0, 1)", "band_gap_with_spin_orbit_eV": 2.04}, "ground_state": {"method": "r²SCAN", "program": "dft", "energy_above_hull_meV_per_atom": 15, "band_gap_eV": 0.63, "magnetic_order": "none"}, "notes_on_the_results": {"notes": ["Spin–orbit coupling doesn't change the gap in r²SCAN on this structure, and so is taken not to change HSE06's."]}, "run_times": {"this_property": ["HSE06 single point with band energies (6 atoms, 196 k-points, bands at 4 k-points): 19 s on 16 vCPUs (AMD EPYC).", "r²SCAN+SOC single point with band energies (6 atoms, 200 k-points, with a search for the band edges over many further k-points): 21 s on 16 vCPUs (AMD EPYC).", "Together these used 11 vCPU-minutes.", "Of these, the runs added for a study of the band edges with spin–orbit coupling (methods run: r²SCAN+SOC) used 5.6 vCPU-minutes.", "A calculation may also rest on runs that weren't added for it."]}}